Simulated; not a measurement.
{"formula": "RbCuHfSe3", "space_group": "P2_1/m", "property": "refractive index and optical absorption", "method": {"name": "r²SCAN+rVV10 by independent particles, moved to HSE06's gap, without excitons, local fields, phonons or spin–orbit coupling", "program": "dft", "known_error": "In our tests on 54 crystals with direct gaps over 1.2 eV, it missed the refractive index measured below the gap by 3% on average, while Abbe numbers were about a quarter too high, and absorption near the edge was often only half the measured."}, "notes": ["The onsets share the error of HSE06's gap. In our tests on nine compounds of Cu with an early transition metal, HSE06 was usually too wide, by 0.3 eV on average, and in two such oxides of Ag it was within 0.25.", "The remaining notes are on the crystal's structure and ground state.", "r²SCAN+rVV10 puts Cu's and Ag's filled d levels too high, so such a compound's gap is typically 0.6 to 1.1 eV too narrow, and can close."], "caution": "Some of these results are doubtful; see the notes after them.", "structure": {"cell": {"a": 8.905, "b": 3.88, "c": 9.626, "beta": 112.83}, "sites": [["Rb", "2e", 0.2285, 0.25, 0.2593], ["Cu", "2e", 0.0815, 0.25, 0.5991], ["Hf", "2e", 0.6892, 0.25, 0.1637], ["Se", "2e", 0.1169, 0.25, 0.8622], ["Se", "2e", 0.5302, 0.25, 0.8545], ["Se", "2e", 0.7791, 0.25, 0.4539]], "relaxed_in": "r²SCAN+rVV10", "starting_structure": "a calculated one from the Alexandria database"}, "values": {"refractive_index_at_long_wavelengths": 2.61, "electronic_permittivity": 6.8, "refractive_index_at_589_nm": 2.96, "refractive_index_at_589_nm_by_polarisation": {"at 27° from a": 2.59, "at 50° from c": 3.08, "along b": 3.16}, "birefringence_at_long_wavelengths": 0.323, "birefringence_at_589_nm": 0.572, "abbe_number": null, "onset_of_direct_absorption_at_1_per_μm_eV": 1.9, "onset_above_band_gap_eV": 0.8, "onset_of_direct_absorption_at_10_per_μm_eV": 2.75, "direct_absorption_at_589_nm_per_μm": 1.4, "efficiency_of_an_ideal_solar_cell_0.5_μm_thick_by_direct_absorption_percent": 18.8}, "ground_state": {"method": "r²SCAN+rVV10", "program": "dft", "energy_above_hull_meV_per_atom": 0, "magnetic_order": "none"}, "notes_on_the_results": {"notes": ["Every transition is moved up by 0.57 eV, which makes the least direct gap 1.14 eV, as in HSE06. The band gap in HSE06 is 1.10 eV, and without phonons nothing is absorbed between the two.", "The transition across r²SCAN+rVV10's least direct gap, at Γ, is forbidden or nearly so: its Kane energy 2|p|²/m is under 0.01 eV. The first transition at that point whose mean Kane energy is 1 eV or more lies 1.41 eV higher.", "Direct absorption that is under 1 per μm, but can still matter in a thick piece, begins at the least direct gap of 1.14 eV.", "Some polarisation reaches 1 per μm at 1.25 eV, and at 2.21 eV all of them do, a spread of 0.96 eV. The first polarisation lies along b and the last at 28° from a, 90° apart. In between, the strongest absorption falls back to 0.83 per μm, at 1.49 eV.", "Up to 8 eV, the mean ε₂, smoothed by 0.1 eV, has peaks of 7.7 at 3.2 eV and 7.2 at 6.3 eV.", "Light of 589 nm lies above the direct gap, so the index there is the real part of a complex one, which we haven't tested and which can change fast with the wavelength. The mean index rises by 0.2411 from 656 to 486 nm, for an Abbe number of 8.1, which doesn't count, since the crystal absorbs at or near those wavelengths.", "Sunlight (AM1.5G) offers 44.2 mA/cm² above the band gap of 1.10 eV, of which a film 500 nm thick on a mirror, with no reflection at its front, absorbs 25.7. With only the radiative loss of a perfect absorber with that gap, a film's efficiency would be 18.8%."]}, "run_times": {"this_property": ["HSE06 single point with band energies (12 atoms, 63 k-points, bands at 4 k-points): 1.8 min on 16 vCPUs (Intel Xeon).", "r²SCAN+rVV10 single point with independent-particle optics (12 atoms, 120 k-points, 60-point k-mesh for the optics, 168 bands, k·p interpolation between the k-points): 39 s on 16 vCPUs (AMD EPYC).", "r²SCAN+rVV10 single point with independent-particle optics (12 atoms, 120 k-points, 1 k-point for the optics, 29 empty bands): 18 s on 16 vCPUs (AMD EPYC).", "Together these used 45 vCPU-minutes."]}}